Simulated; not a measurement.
{"formula": "NaTlCdCl6", "space_group": "P-31c", "property": "effective masses", "method": {"name": "r²SCAN+rVV10 without spin–orbit coupling or phonons, as the bare bands' conductivity masses, averaged over each edge's carriers at 300 K", "program": "The DFT code and BoltzTraP2 26.3.1", "known_error": "We have no test on bands as narrow as its holes', whose masses depend strongly on the functional, and whose real carriers often hop as small polarons, while in our tests the electrons' masses of 12 semiconductors were 8% off HSE06's."}, "notes": ["A carrier's mass is the harmonic mean over directions.", "The distance to the next band is the least at one k-point, among the states within 0.1 eV of the edge.", "A density-of-states mass gives the effective density of states at 300 K, and can lie under the conductivity mass where a band isn't parabolic.", "Coordinates of k are in the reciprocal axes of the conventional cell.", "The remaining notes are on the crystal's structure and ground state.", "The gap of a halide in r²SCAN+rVV10 is typically 25 to 35% too narrow, by our tests."], "caution": "Some of these results are doubtful; see the notes after them.", "structure": {"cell": {"a": 6.64, "c": 12.101}, "sites": [["Na", "2b", 0, 0, 0], ["Tl", "2c", "1/3", "2/3", 0.25], ["Cd", "2d", "2/3", "1/3", 0.25], ["Cl", "12i", 0.0025, 0.3528, 0.1278]], "relaxed_in": "r²SCAN+rVV10", "starting_structure": "a calculated one from the Alexandria database"}, "values": {"electron_mass_mₑ": 0.9, "electron_masses_by_direction_mₑ": {"in the ab plane": 0.88, "along c": 0.93}, "electron_density_of_states_mass_mₑ": 0.8, "effective_density_of_conduction_states_at_300_K_per_cm3": 1.8e+19, "conduction_bottom_at": "Γ", "distance_to_the_next_conduction_band_eV": 0.18, "hole_mass_mₑ": 9.9, "hole_masses_by_direction_mₑ": {"in the ab plane": 11, "along c": 8.4}, "hole_density_of_states_mass_mₑ": 20, "effective_density_of_valence_states_at_300_K_per_cm3": 2.3e+21, "valence_top_at": "near k = (0.33, −0.17, 0.33)", "distance_to_the_next_valence_band_eV": 0.0}, "ground_state": {"method": "r²SCAN+rVV10", "program": "dft", "energy_above_hull_meV_per_atom": 0, "magnetic_order": "none"}, "notes_on_the_results": {"notes": ["HSE06 puts the valence top near k = (0.67, −0.33, 0.29), so the holes' masses may differ from these.", "A check of the slopes at some points suggests that the interpolation makes the holes about 13% too heavy."]}, "run_times": {"this_property": ["r²SCAN+rVV10 single point with band energies, 5 runs (18 atoms, 32 k-points): from 11 s (bands at 24 k-points) to 30 s (bands at 320 k-points) on 16 vCPUs, summing to 97 s.", "r²SCAN+rVV10 single point with band energies (18 atoms, 32 k-points, bands at 1 k-point): 5 s on 4 vCPUs (AMD EPYC).", "BoltzTraP2, band interpolation and Boltzmann transport (18 atoms, 16 bands, 293 irreducible k-points): 7 s on 4 vCPUs (AMD EPYC).", "Together these used 27 vCPU-minutes."]}}